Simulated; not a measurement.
{"step": "cyclo[CH2CH2CH2CH2CHCH]* → cyclo[CH2CH2CH2CHCHCH]* + H*", "face": "hexagonal MoSi₂(10-11)", "about": "Part of a network of reactions for the thermal atomic layer deposition of MoSi2 on itself. The slab was cut from the crystal at rev-vdW-DF2's lattice (a = 4.612, c = 6.600 Å), and is 6.8 Å thick, with its lowest 45% of atoms held and Si outermost. In rev-vdW-DF2 it had the lowest surface energy, by only 0.7%, of 24 endings of 6 low-index faces that aren't polar, each in its smallest cell, at chemical potentials midway between those of the film's equilibria with its two neighbouring solids. In rev-vdW-DF2's tests of this slab with Cl, CO and an adatom, a finer k-mesh than the energies' moved an energy of adsorption by up to 0.02 eV (1.5%), a wider cell (where the site was the same) by 0.02 eV (1.3%), and more held layers by 0.03 eV (2.0%), where the percentages are of those energies' mean size. The solid MoSi2 of a cycle's reactions is the usual form, against which this one's static energy is +0.028 eV an atom in rev-vdW-DF2. The film is taken to be this form of the crystal, though it may grow in another, or be amorphous.", "method": "Plane-wave PAW DFT in our DFT code. rev-vdW-DF2 made the structures and vibrations, from starts that learned potentials proposed, and r²SCAN+rVV10, optB88-vdW and RPBE are single points on those structures. optB88-vdW is close kin to rev-vdW-DF2, so their agreement shows little, and RPBE has no dispersion, so it binds large fragments too weakly. A star marks what is adsorbed. Each fragment is alone in its cell on a clean face, where a film that grows is crowded and rough. Energies are electronic, with no zero-point energy unless they say so. The slab is Mo18Si42, with its lowest 27 atoms held, in a cell of 1.07 nm² by 25 Å, with a dipole correction. Its k-mesh is 2×2 shifted for structures and 3×3 for energies, which are extrapolated from a Gaussian smearing of 0.2 eV. Each energy had a search for lower electronic states. rev-vdW-DF2's also tested for a magnet, and the other methods have spin only where it found one. Wavenumbers are with the slab held still, so by the reduced mass the stretch of a bond to one of its atoms is too low, by up to about half where that atom is much the lighter. Reactants and products are each at their lowest found, and apart, from runs that aren't among those timed here. Free molecules and solids were relaxed in rev-vdW-DF2 too, in cells and meshes of their own, and each method has one cutoff for them and the slab. Atoms count as bonded within 1.22 times the sum of their covalent radii plus 0.1 Å, and hollows of different stacking aren't told apart.", "search": "The learned potential PET-MAD began 18 scans and 40 guesses with the bonds half made, and refined the lowest, which it also tried at 24 other places. Another learned potential climbed from 32 copies of the lowest tops. DFT tried 3 of the lowest paths, and a lower one may exist. Moves between sites and conformers are taken to be faster than the step. One calculator jumped between all these structures, which is the likely cause of any warning on its trajectory's energy.", "known_errors": ["Against 15 barriers of small molecules on Ru, Rh, Ir and NiAl, derived from measurements (three are those of functionals that match molecular beams, one of them RPBE), the mean absolute error was 0.41 eV (46% of the mean size) in rev-vdW-DF2, 0.50 (55%) in r²SCAN+rVV10, 0.35 (39%) in optB88-vdW and 0.16 (18%) in RPBE. On average rev-vdW-DF2 put the 7 from the gas 0.56 eV (77%) too low, the 5 splittings on the surface 0.29 eV (31%) too low and the 3 recombinations 0.28 eV (22%) too high. In rev-vdW-DF2, 29 differences between them of over 0.2 eV (0.87 on average) were 58% off, and 86% had the right sign. So rev-vdW-DF2 missed our pass mark (0.2 eV and 25%, with differences under 50% off and 85% right in sign). RPBE met it. Trends between faces are barely tested. No measured case had a halogen, a precursor or a large ligand, or was on Mo or a silicide.", "A random 162 steps were searched again on PET-MAD alone, about three times as hard and from another seed. In rev-vdW-DF2 its top was over 0.1 eV lower (about 14% of a typical barrier) in 24, and that much higher in 11. Only 10 of the lower ones were converged saddles that lead to the products, and those were at most 0.5 eV lower.", "As a test of the program alone, VASP made r²SCAN+rVV10 single points on the same structures for 1099 steps of smaller fragments without spin. Its barriers differed from our DFT code's by a mean 0.004 eV (0.6% of their mean size), and by at most 0.03."], "outcome": "The top is a saddle that was converged on DFT's forces, with a negative curvature along its mode. DFT relaxations from its two sides gave the structures before and after it. Those could stop at 0.05 eV/Å, so either may be a shelf and no true minimum.", "top_above_the_reactants_eV": {"rev-vdW-DF2": 1.47, "r²SCAN+rVV10": 1.59, "optB88-vdW": 1.54, "RPBE": 1.8, "range": "0.33 eV, 21% of their mean size (0.12 eV without RPBE)"}, "top_above_the_free_molecule_eV": {"rev-vdW-DF2": 0.07, "r²SCAN+rVV10": -0.03, "optB88-vdW": 0.15, "RPBE": 1.29, "range": "1.32 eV, 343% of their mean size (0.18 eV without RPBE)", "signs": "too near zero to tell"}, "reaction_energy_eV": {"rev-vdW-DF2": 0.53, "r²SCAN+rVV10": 0.59, "optB88-vdW": 0.48, "RPBE": 0.75, "range": "0.27 eV, 46% of their mean size (0.11 eV without RPBE)", "signs": "agree"}, "rates": {"about": "By transition-state theory, at kT/h over the highest in free energy of the top and the two sides, with no tunnelling, diffusion or count of equivalent paths. Where two fragments meet, a constant is per site, and is to be multiplied by both coverages. The adsorbate's atoms vibrate harmonically on a rigid slab, with imaginary modes and those under 50 cm⁻¹ raised to that, which understates the entropy of what is loosely bound.", "°C": [200, 300, 400], "forward": {"rev-vdW-DF2_zero_point_change_to_the_top_eV": -0.23, "rev-vdW-DF2_prefactor_over_the_top_at_300_°C_per_s": "5.3e+12", "log10_rate_constant_per_s": {"rev-vdW-DF2": [-0.6, 1.8, 3.5], "r²SCAN+rVV10": [-1.9, 0.7, 2.6], "optB88-vdW": [-1.3, 1.2, 3.0], "RPBE": [-4.1, -1.1, 1.0], "range": [3.5, 2.9, 2.5], "range_without_RPBE": [1.3, 1.1, 0.9]}}, "backward": {"rev-vdW-DF2_zero_point_change_to_the_top_eV": -0.09, "rev-vdW-DF2_prefactor_over_the_top_at_300_°C_per_s": "7.9e+11", "log10_rate_constant_per_s": {"rev-vdW-DF2": [2.8, 4.4, 5.5], "r²SCAN+rVV10": [2.1, 3.9, 5.1], "optB88-vdW": [1.5, 3.4, 4.7], "RPBE": [1.6, 3.4, 4.7], "range": [1.3, 1.0, 0.8], "range_without_RPBE": [1.3, 1.0, 0.8]}}, "from_the_gas": {"about": "Of an ideal gas that is trapped at every collision, and then either leaves or takes this step, on 15 sites a nm².", "collisions_per_site_and_s_at_10_Pa": [8900.0, 8100.0, 7500.0], "log10_chance_per_collision": {"rev-vdW-DF2": [-4.4, -4.4, -4.4], "r²SCAN+rVV10": [-3.3, -3.5, -3.6], "optB88-vdW": [-5.2, -5.1, -5.0], "RPBE": [-17.4, -15.2, -13.6], "range": [14.1, 11.7, 10.0], "range_without_RPBE": [1.9, 1.6, 1.4]}}}, "in_rev-vdW-DF2": {"apart": {"cyclo[CH2CH2CH2CH2CHCH]*": "C to 1 Si (×2)", "cyclo[CH2CH2CH2CHCHCH]*": "C to 1 Si", "H*": "H to 1 Mo and 1 Si"}, "along_the_path": {"before": {"eV_against_the_top_on_the_structures_mesh": -1.42, "parting_C14–H16_Å": 1.1, "bonded": "C to 1 Si (×2)"}, "top": {"eV_against_the_top_on_the_structures_mesh": 0.0, "parting_C14–H16_Å": 1.81, "bonded": "C to 1 Si (×2); H to 1 Mo"}, "after": {"eV_against_the_top_on_the_structures_mesh": -0.59, "parting_C14–H16_Å": 2.77, "bonded": "C to 1 Si; H to 1 Mo and 1 Si"}}, "at_the_top": {"bonds_to_the_slab_Å": {"C1–Si(s)": [2.03], "C3–Si(s)": [1.94], "H16–Mo(s)": [1.85]}, "own_bonds_Å": {"C1–C3": 1.53, "C3–C5": 1.54, "C5–C8": 1.53, "C8–C11": 1.53, "C1–C14": 1.44, "C11–C14": 1.49}, "bader_charge_e": -1.11, "bader_charges_e": {"C1": -0.46, "C3": -0.6, "C5": 0.05, "C8": 0.04, "C11": 0.03, "C14": -0.04}, "work_function_eV": {"clean": 5.07, "with_it": 3.95}, "d_band_centre_of_the_bonded_atoms_when_clean_eV": -0.1, "largest_move_of_a_slab_atom_Å": 0.26, "wavenumbers_cm-1": "466i 68 92 150 163 211 300 390 441 454 506 566 578 632 724 781 815 845 866 907 954 987 1035 1044 1074 1109 1134 1149 1225 1256 1279 1297 1313 1322 1330 1366 1409 1425 1431 2852 2866 2893 2919 2943 2955 2958 2973 3041", "structure_Å": "C1 0.00 0.00 1.80; H2 -0.17 -1.01 2.21; C3 -1.26 0.88 1.75; H4 -2.14 0.24 1.92; C5 -1.21 1.99 2.82; H6 -2.09 2.64 2.72; H7 -1.27 1.52 3.82; C8 0.07 2.82 2.70; H9 0.08 3.34 1.73; H10 0.09 3.61 3.47; C11 1.33 1.96 2.83; H12 1.56 1.79 3.90; H13 2.22 2.50 2.44; C14 1.23 0.60 2.23; H15 2.06 -0.08 2.45; H16 1.99 0.77 0.60; Si(s) 0.55 -0.48 -0.10; Si(s) -1.46 1.57 -0.05; Mo(s) 2.46 1.03 -1.17"}}, "notes": ["No barrier was sought between the gas and its adsorbed state."], "run_times": ["a search for a fragment's poses with the learned potential PET-MAD (76 atoms): 675 s on 16 vCPUs (AMD EPYC).", "a search for a step's saddles with the learned potential PET-MAD (76 atoms): 877 s on 16 vCPUs (Intel Xeon).", "rev-vdW-DF2 search for a saddle and its ends in our DFT code, with the learned potential PET-MAD choosing the steps, 2 runs (76 atoms): 179 to 443 s each on 16 vCPUs (AMD EPYC).", "rev-vdW-DF2 relaxation of a slab in our DFT code (60 atoms): 35 s on 16 vCPUs (Intel Xeon).", "rev-vdW-DF2 single point on a slab in our DFT code, with a search for lower electronic states, 3 runs (60 to 76 atoms): 21 to 165 s each on 16 vCPUs (AMD EPYC, Intel Xeon).", "r²SCAN+rVV10 single point on a slab in our DFT code, with a search for lower electronic states, 2 runs (60 to 76 atoms): 94 to 98 s each on 16 vCPUs (AMD EPYC, Intel Xeon).", "optB88-vdW single point on a slab in our DFT code, with a search for lower electronic states, 2 runs (60 to 76 atoms): 35 to 38 s each on 16 vCPUs (AMD EPYC, Intel Xeon).", "RPBE single point on a slab in our DFT code, with a search for lower electronic states, 2 runs (60 to 76 atoms): 33 to 48 s each on 16 vCPUs (Intel Xeon).", "searches for saddles and their ends with a learned potential, and not DFT (76 atoms): 17 s on one shared H100.", "rev-vdW-DF2 force constants of an adsorbate by finite differences in our DFT code, 3 runs (76 atoms): 444 to 776 s each on 16 vCPUs (Intel Xeon)."]}